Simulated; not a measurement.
{"formula": "Sc6MnZn5", "space_group": "Immm", "property": "electric field gradients and quadrupole couplings", "method": {"name": "r²SCAN", "program": "dft", "known_error": "In our tests on 74 crystals, none a known magnet or with a U, 83 quadrupole couplings lay typically 10% from the measured ones, but small ones can be far off, and in four salts with nearly degenerate d orbitals Fe's Mössbauer splittings were mostly 1.6 to 3 times too large."}, "notes": ["The gradients are for atoms at rest. Vzz is the tensor's principal value of largest size. A coupling is the size of eQVzz/h, for the isotope's tabulated quadrupole moment Q (Stone, IAEA, INDC(NDS)-0833, 2021). A site's number counts its element's sites in the structure's order.", "The gradients are those of the magnetic state, whose order, uneven filling of the orbitals or slight distortion can give a site a gradient or an asymmetry that the structure's symmetry forbids. Where it makes a site's atoms differ, the largest is given. An NQR line leaves out the hyperfine field of that order, which would split it.", "The remaining notes are on the crystal's structure and ground state.", "r²SCAN can give a metal moments that are too large, or that the real one lacks, and can choose the wrong order."], "caution": "Some of these results are doubtful; see the notes after them.", "values": {"sites": {"Sc1": {"Vzz_1e21_V_per_m2": -0.43, "asymmetry": 0.54, "Vzz_axis": "along b", "isotope": "45Sc", "quadrupole_coupling_size_MHz": 2.31, "highest_NQR_line_MHz": 0.48}, "Sc2": {"Vzz_1e21_V_per_m2": -0.22, "asymmetry": 0.36, "Vzz_axis": "along its bonds to Mn and Zn", "isotope": "45Sc", "quadrupole_coupling_size_MHz": 1.17, "highest_NQR_line_MHz": 0.246}, "Mn": {"Vzz_1e21_V_per_m2": -0.74, "asymmetry": 0.85, "isotope": "55Mn", "quadrupole_coupling_size_MHz": 5.89, "highest_NQR_line_MHz": 1.6}, "Zn1": {"Vzz_1e21_V_per_m2": 0.2, "asymmetry": 0.87, "isotope": "67Zn", "quadrupole_coupling_size_MHz": 0.603, "highest_NQR_line_MHz": 0.163}, "Zn2": {"Vzz_1e21_V_per_m2": null}, "Zn3": {"Vzz_1e21_V_per_m2": -0.13, "asymmetry": 0.53, "isotope": "67Zn", "quadrupole_coupling_size_MHz": 0.372, "highest_NQR_line_MHz": 0.106}}}, "structure": {"cell": {"a": 4.71, "b": 6.712, "c": 14.194}, "sites": [["Sc", "4g", 0, 0.2556, 0], ["Sc", "8l", 0, 0.2475, 0.331], ["Mn", "2b", 0, 0.5, 0.5], ["Zn", "2c", 0.5, 0.5, 0], ["Zn", "4i", 0, 0, 0.1595], ["Zn", "4j", 0.5, 0, 0.3342]], "relaxed_in": "r²SCAN", "starting_structure": "a calculated one from the Alexandria database"}, "ground_state": {"method": "r²SCAN", "program": "dft", "energy_above_hull_meV_per_atom": 28, "magnetic_order": "ferromagnetic"}, "notes_on_the_results": {"notes": ["In 10²¹ V/m², Vzz comes out as +0.17 (asymmetry 0.71) at Zn2. That isn't given as a value, since it changes much with the k-points.", "At Sc1, a coarser mesh of k-points changes the gradient by 8%.", "At Sc2, a coarser mesh of k-points changes the gradient by 12%.", "At Mn, Zn1 and Zn3, a coarser mesh of k-points may change the gradient by up to a quarter, or by 0.04 × 10²¹ V/m² where it is small.", "Where the asymmetry is near 1, Vzz's sign and axis say little."]}, "run_times": {"this_property": ["r²SCAN single point with electric field gradients, 2 runs (12 atoms, spin-polarised): 30 s (432 k-points) and 62 s (960 k-points) on 16 vCPUs (AMD EPYC)."]}}